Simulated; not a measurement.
{"material": "Im-3m Cr(100) on Pm-3m Ti₃AlC(100)", "family": "joints between two conductors", "design": {"substrate": "Ti3AlC", "film": "Cr", "fit": 1}, "method": "One abrupt interface between two stoichiometric slabs in vacuum, at 0 K, with the film strained to the substrate. Indices are on the axes of each space group's standard setting. Each crystal was relaxed beforehand in r²SCAN+rVV10 in VASP. The learned potential PET-MAD ranked its faces and endings, and with D3 chose the arrangement, and but for magnetic metals and some other magnets set the film's thinning and inner displacements and each slab's far face, which DFT holds as they are. r²SCAN+rVV10 in our DFT code (PAW, 480 eV, dipole correction) relaxed up to 6 Å on each side of the interface, and the same atoms of each slab alone, for up to three pairs of endings. The values are those of the pair with the highest work of separation less the cost of its two cuts, which is the potential's less what the bare slabs gain in DFT.", "check_against_measurements": {"summary": "The works were compared with published values for 30 pairs. The 6 pairs of solid elements, whose values rest on estimated surface energies, were 0.27 J/m² off (root mean square), but the 24 of a metal on a carbide, nitride or boride, mostly measured as liquid drops and then raised by 28% (the median by which the solid metals' calculated surface energies exceed their liquids' measured surface tensions), were 1.3 J/m² too high on average, and their differences hardly beat predicting none (1.15 against 1.26 J/m²). The work functions of 41 faces, nearly all of elements, were 0.31 eV off, and 0.11 eV too low on average. Works between other compounds, and the distance, are unchecked. About a fifth of the library was added after this comparison: most of its magnets, ordered alloys and semimetals, every crystal of over 24 atoms, and those with Pr, Nd or a noble gas.", "properties": {"work of separation": {"bar": "missed, with an error in a change of 1.18 J/m², against a bar of 0.45 and 1.44 for predicting no change", "least_change_taken_as_resolved": "1.45 J/m²"}, "contact potential": {"bar": "missed, with an error in a change of 0.41 eV, against a bar of 0.30 and 0.82 for predicting no change", "least_change_taken_as_resolved": "0.45 eV"}}}, "warnings": ["r²SCAN makes chromium's moments several times too large, and its real order is a spin-density wave, so these values needn't be real chromium's.", "Chromium's calculated lattice constant is 2.3% over the measured one, so the strains aren't real chromium's.", "Nothing tests how far the two crystals would react in time, or whether this interface could be grown. Other faces, endings or oxygen contents can give very different values."], "substrate": {"formula": "Ti3AlC", "space_group": "Pm-3m", "lattice_lengths_A": [4.163, 4.163, 4.163], "face": "(100)", "cells_in_the_ending": 1, "outer_planes_before_relaxing": "Ti₂C, TiAl at 2.1 Å", "on_the_relaxed_bare_face": "each element's outermost atom lies at a depth of 0.0 Å for C, 0.3 Å for Ti and 2.2 Å for Al", "bare_work_function_eV": 4.38}, "film": {"formula": "Cr", "space_group": "Im-3m", "lattice_lengths_A": [2.951, 2.951, 2.951], "face": "(100)", "cells_in_the_ending": 1, "outer_planes_before_relaxing": "Cr, Cr at 1.5 Å, Cr at 3.0 Å", "space_group_note": "The group is that without the spins. The cell was relaxed in a magnetic order of lower symmetry.", "note": "The lattice lengths are the unstrained crystal's, and the bare levels the strained film's.", "bare_work_function_eV": 3.84}, "fit": "2 cells of Cr(100) on 1 of Ti₃AlC(100), with [01-1] along [010], in 17.3 Å² and 31 atoms; the film is strained by −0.2% and −0.2% in the plane and +0.3% along its normal", "values": {"work_of_separation_J_per_m2": 4.75, "shortest_distance_across_A": 2.0, "contact_potential_eV": -0.53}, "standard_errors": {}, "definitions": {"work_of_separation_J_per_m2": "The energy to part the interface into two relaxed slabs, with the film still strained.", "shortest_distance_across_A": "The shortest distance between an atom of the substrate and one of the film.", "contact_potential_eV": "The film's work function less the substrate's, on the bare faces that join."}, "search": ["the learned potential PET-MAD, with D3's dispersion, relaxed 32 placings of 2 pairs of endings, and has a work of separation of 5.47 J/m² for this one", "Ti₃AlC ends, before relaxing and in one cell of its face, in Ti₂C, TiAl at 2.1 Å", "Cr ends, before relaxing and in one cell of its face, in Cr, Cr at 1.5 Å, Cr at 3.0 Å", "the potential has no spin, and was given V in place of Cr", "in the search, magnetic Cr kept its bulk's structure throughout"], "other_endings": ["in the same DFT with Ti₃AlC ending in TiAl, Ti₂C at 2.1 Å, which ranks 0.63 J/m² behind: contact potential +0.05 eV and work of separation 4.13 J/m², with a bare work function of 3.79 eV for Ti₃AlC and Cr–Ti nearest across (its joined cell's furthest atom, of Cr, moved 0.08 Å)"], "bonding": "shortest distance across 2.00 Å (Cr–C, the film's atom first); contacts within 1.17 times their covalent radii and 0.7 Å of both atoms' shortest: Cr–C 5.8 per nm² at 2.00 Å, Cr–Ti 34.6 per nm² at 2.79–3.24 Å", "magnetism": ["bulk Cr is antiferromagnetic, with 2.7 µB on Cr, which came lowest from 3 collinear starts in VASP's r²SCAN before it was relaxed, by 293 meV for each magnetic atom; longer and non-collinear orders weren't tried, and the real crystal's may differ", "in our DFT code's spheres, which differ from VASP's, its magnetic atoms nearest the interface have 1.9 to 2.4 µB on Cr, against 3.3 µB on Cr at the bare face; inside the slab they have 2.5 µB on Cr", "Cr's cells are counted as magnetic ones, and its slab's moments needn't cancel", "with spins started as in the bulk, the joined cell has −1.2 µB, and its parts 0.0"], "moments_of_the_structures_atoms_bohr_magnetons": [0.3, -0.0, 0.09, 0.09, -0.03, 0.01, -0.0, -0.0, -0.0, -0.0, -0.08, 0.01, -0.17, -0.17, 0.0, -3.28, 2.65, -2.45, 2.5, -2.43, 2.47, -2.28, 2.41, -3.28, 2.64, -2.45, 2.49, -2.43, 2.47, -2.28, 1.88], "structure": {"cell_A": [[4.163, 0.0, 0.0], [0.0, 4.163, 0.0], [0.0, 0.0, 35.84]], "symbols": "Ti Al Ti Ti C Ti Al Ti Ti C Ti Al Ti Ti C Cr Cr Cr Cr Cr Cr Cr Cr Cr Cr Cr Cr Cr Cr Cr Cr", "substrate_atoms": 15, "positions_from_the_learned_potential_A": [[2.08, 2.08, 6.62], [0.0, 0.0, 6.71], [0.0, 2.08, 8.65], [2.08, 4.16, 8.65], [2.08, 2.08, 8.64], [2.08, 2.08, 10.71], [0.0, 0.0, 10.72], [4.16, 2.08, 12.78], [2.09, 0.0, 12.78], [2.08, 2.08, 12.78], [2.09, 2.08, 14.84], [4.16, 0.0, 14.86], [0.0, 2.08, 16.98], [2.09, 0.0, 16.98], [2.08, 2.08, 16.87], [0.0, 2.09, 29.22], [0.0, 0.0, 27.74], [0.0, 2.09, 26.26], [0.0, 0.0, 24.78], [0.0, 2.09, 23.3], [0.0, 0.0, 21.82], [0.0, 2.09, 20.34], [0.0, 0.0, 18.86], [2.08, 0.0, 29.22], [2.08, 2.09, 27.74], [2.08, 0.0, 26.26], [2.08, 2.09, 24.78], [2.08, 0.0, 23.3], [2.08, 2.09, 21.82], [2.08, 0.0, 20.34], [2.08, 2.09, 18.86]], "relaxed_positions_A": [[2.08, 2.08, 6.62], [0.0, 0.0, 6.71], [0.0, 2.08, 8.65], [2.08, 4.16, 8.65], [2.08, 2.08, 8.64], [2.08, 2.08, 10.71], [0.0, 0.0, 10.72], [4.16, 2.08, 12.79], [2.08, 0.0, 12.79], [2.08, 2.08, 12.8], [2.08, 2.08, 14.89], [4.16, 0.0, 14.88], [0.0, 2.08, 17.06], [2.08, 0.0, 17.06], [2.08, 2.08, 16.92], [0.0, 2.08, 29.18], [0.0, 0.0, 27.7], [0.0, 2.08, 26.23], [0.0, 0.0, 24.75], [0.0, 2.08, 23.27], [0.0, 0.0, 21.8], [0.0, 2.08, 20.3], [0.0, 0.0, 18.91], [2.08, 0.0, 29.18], [2.08, 2.08, 27.7], [2.08, 0.0, 26.23], [2.08, 2.08, 24.75], [2.08, 0.0, 23.27], [2.08, 2.08, 21.81], [2.08, 0.0, 20.3], [2.08, 2.08, 18.92]], "largest_force_eV_per_A": 0.03}, "run_times": ["structure search with the learned potential PET-MAD and D3 (31 atoms): 71 s on 16 vCPUs (Intel Xeon).", "r²SCAN+rVV10 relaxation of a slab in our DFT code, 5 runs (15 to 31 atoms): 25 to 94 s each on 16 vCPUs (AMD EPYC, Intel Xeon).", "r²SCAN+rVV10 single point of a slab in our DFT code, 5 runs (15 to 31 atoms): 12 to 195 s each on 16 vCPUs (AMD EPYC, Intel Xeon)."]}